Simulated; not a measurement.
{"formula": "Y2ScN3", "space_group": "P-3m1", "property": "point defect", "of": {"defect": "O on N's site", "site": ["N", "1b", 0, 0, 0.5]}, "method": {"name": "r²SCAN supercell at one k-point, searched from several starting structures in PBEsol, relaxed in VASP, given its energies by single points in our DFT code, corrected for its size, and set against HSE06's band edges", "program": "VASP 6.6.1 for the supercells' structures, with our DFT code for their energies, our DFT code for the band edges and the permittivity, and pydefect 0.10.1 for the correction", "known_error": "Twenty donors' levels were 0.15 eV from measured ones on average, but the seven deeper than 0.1 eV were 0.4 off and the worst 1.4; formation energies were 0.5 eV off for Schottky and Frenkel pairs, nearly all in halides, and a like calculation of neutral oxygen vacancies was 0.8 eV off. All those tests but the oxygen vacancies' had VASP's energies for the supercells, and not our DFT code's. The cells weren't relaxed again in our DFT code, which would usually change the energies only slightly."}, "notes": ["Only the nearest neighbours are listed, so longer bonds may be left out."], "caution": "Some of these results are doubtful; see the notes after them.", "values": {"host_band_gap_eV": 0.99, "stable_charges": [1, 0], "further_charges_may_be_stable": true, "transition_levels": [{"charges": "+1/0", "above_valence_band_eV": 0.99, "below_conduction_band_eV": 0.0, "kind": "shallow donor"}], "formation_energy_with_fermi_level_at_valence_band_top_eV": {"+1": -1.59, "0": -0.6}, "formation_energy_with_fermi_level_in_mid_gap_eV": -1.09, "growth_for_these_energies": {"favours_the_defect": "most", "chemical_potentials_from_elements_at_0_K_eV": {"O": -5.47, "N": -2.45}, "in_equilibrium_with": ["the phases into which the crystal would decompose, in its place", "solid YN from the Materials Project", "solid Y₆ON₅ from Alexandria"]}}, "structure": {"cell": {"a": 3.373, "c": 8.256}, "sites": [["Y", "2d", "1/3", "2/3", 0.3266], ["Sc", "1a", 0, 0, 0], ["N", "1b", 0, 0, 0.5], ["N", "2d", "1/3", "2/3", 0.8458]], "relaxed_in": "r²SCAN", "starting_structure": "a calculated one from the Open Quantum Materials Database"}, "ground_state": {"method": "r²SCAN", "program": "our DFT code", "energy_above_hull_meV_per_atom": 51, "magnetic_order": "none"}, "notes_on_the_results": {"notes": ["Its formation energy is below zero at every Fermi level, so either the crystal takes up this defect in bulk, or a competing phase that would limit it isn't listed.", "Charges from +1 to −1 were calculated, in a supercell of 54 atoms whose images lie 10.1 Å apart. There, at one mean-value k-point, away from Γ, VASP relaxed ten defect structures with PBEsol, and then, with r²SCAN, the best at each charge that the defect held. A relaxation stops, often at its first step in the second functional, once it is predicted to gain under 4 meV more in the first or 8 meV in the second, and that gain is counted. One that runs out of steps may have up to 50 meV left. The size correction (after Kumagai and Oba) uses a static permittivity of 67 to 70 by axis. Of two sites it is on the one that is lowest at a charge of +1, by 0.10 eV in PBEsol. Its other charges were started only there, and on another site its levels may differ.", "Aligned by the mean electrostatic potential, HSE06's valence-band top lies 0.45 eV below r²SCAN's, and its conduction-band bottom 0.07 eV above r²SCAN's, whose gap is 0.46 eV with the supercell's settings. Unless it is said below, a deep level stays put while those edges move, so its depth changes by that edge's shift.", "The formation energies and levels are from single points in our DFT code with r²SCAN, at the same k-point, on the structures that VASP relaxed: the perfect cell's and the defect's at a charge of +1. The elements' energies are our DFT code's too, as the chemical potentials are. The structures, the spins, the orbitals that decide which states count and the band masses are VASP's. So are r²SCAN's own gap and band edges above.", "The level (+1/0) is shallow: no deeper state of its electron was found by a search that began in PBEsol, and a hydrogen-like model with a calculated band mass of 0.24 free-electron masses binds it by under 0.01 eV.", "At a charge of +1, it has 6 Y at 2.45 Å, where N had 6 Y at 2.42 Å.", "These energies put the crystal 51 meV per atom above its competing phases of other formulas, so it is taken as level with them, which narrows the chemical potentials' range or fixes them.", "At a charge of −1 the extra electrons spread widely from each of the search's usual starting structures that settled in PBEsol, whose conduction band lies too low. So three distorted starting structures were relaxed again at a k-point where that band lies 0.19 eV higher. None gave a settled structure with those electrons localised in the gap. A DX centre isn't ruled out.", "N₂ and O₂ are taken as no richer than at 1000 K and 1 bar, and all else is at 0 K. No growth is in equilibrium with so unstable a crystal. Its own atoms' chemical potentials are on average 0.05 eV higher than those that are used, and one element's may be many times that, which would shift the formation energies, but not the levels.", "The remaining notes are on the crystal's structure and ground state.", "In r²SCAN, a gap as narrow as this crystal's is often half the real one, or less."]}, "run_times": {"this_property": ["Our DFT code, r²SCAN single point, 3 runs: from 4 s (6 atoms, 144 k-points) to 25 s (54 atoms, 1 k-point) on 4 vCPUs (Intel Xeon), summing to 50 s.", "Our DFT code, HSE06 single point with band energies (6 atoms, 243 k-points, bands at 1 k-point): 21 s on 16 vCPUs (AMD EPYC).", "Our DFT code, r²SCAN single point with band energies (6 atoms, 243 k-points, bands at 4 k-points): 7 s on 4 vCPUs (Intel Xeon Platinum 8488C).", "Our DFT code, r²SCAN DFPT Γ-point phonons, permittivity and Born charges with their ground state (6 atoms, 243 k-points, 1,125-point k-mesh for the density and further k-points of its own for the field's response): 87 s on 4 vCPUs (AMD EPYC 9R45).", "pydefect, finite-size charge corrections, 9 runs: 1 to 3 s each on 4 vCPUs (AMD EPYC), summing to 20 s.", "Its runs, timed or not, include those on the perfect crystal, and any on an element, but not those behind its hull of competing phases."]}}